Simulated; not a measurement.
{"formula": "YAl3N4", "space_group": "Cm", "property": "point defect", "of": {"defect": "O on N's site", "site": ["N", "2a", 0.5733, 0, 0.2668]}, "method": {"name": "r²SCAN supercell at one k-point, searched from several starting structures in PBEsol, relaxed in VASP, given its energies by single points in our DFT code, corrected for its size, and set against HSE06's band edges, with VASP's changes of energy in a larger supercell of 144 atoms", "program": "VASP 6.6.1 for the supercells' structures, with our DFT code for their energies, our DFT code for the band edges and the permittivity, and pydefect 0.10.1 for the correction", "known_error": "Twenty donors' levels were 0.15 eV from measured ones on average, but the seven deeper than 0.1 eV were 0.4 off and the worst 1.4; formation energies were 0.5 eV off for Schottky and Frenkel pairs, nearly all in halides, and a like calculation of neutral oxygen vacancies was 0.8 eV off; those tests had no larger supercell. All those tests but the oxygen vacancies' had VASP's energies for the supercells, and not our DFT code's. The cells weren't relaxed again in our DFT code, which would usually change the energies only slightly."}, "notes": ["Only the nearest neighbours are listed, so longer bonds may be left out. An element's sites are numbered in the order in which the structure lists them. HSE06 often makes so wide a gap too narrow, by a few tenths of an eV or, in the widest, by over 2 eV, so levels may lie further from one edge or both than is given, and one just inside the true gap may be missed. The edges' error also passes into the formation energies of charged states, and of those with a shallow or localised carrier.", "The remaining notes are on the crystal's structure and ground state.", "The gap in r²SCAN is typically 20 to 30% too narrow, by our tests."], "caution": "Some of these results are doubtful; see the notes after them.", "structure": {"cell": {"a": 11.845, "b": 3.27, "c": 5.734, "beta": 118.32}, "sites": [["Y", "2a", 0, 0, 0], ["Al", "2a", 0.236, 0, 0.8851], ["Al", "2a", 0.4981, 0, 0.4855], ["Al", "2a", 0.7509, 0, 0.4139], ["N", "2a", 0.0531, 0, 0.6809], ["N", "2a", 0.3038, 0, 0.2897], ["N", "2a", 0.5733, 0, 0.2668], ["N", "2a", 0.7878, 0, 0.784]], "relaxed_in": "r²SCAN", "starting_structure": "an ordered model of a disordered alloy, made by putting other elements into a structure from the Materials Project or the Crystallography Open Database and relaxing it with the learned potential PET-OMat"}, "values": {"host_band_gap_eV": 3.71, "stable_charges": [1, 0], "further_charges_may_be_stable": true, "transition_levels": [{"charges": "+1/0", "above_valence_band_eV": null, "below_conduction_band_eV": null}], "formation_energy_with_fermi_level_at_valence_band_top_eV": {"+1": -2.52, "0": null, "-1": 4.65}, "formation_energy_with_fermi_level_in_mid_gap_eV": -0.66, "growth_for_these_energies": {"favours_the_defect": "most", "chemical_potentials_from_elements_at_0_K_eV": {"O": -5.47, "N": -2.45}, "in_equilibrium_with": ["the phases into which the crystal would decompose, in its place", "solid AlN from the Materials Project", "solid Y₆ON₅ from Alexandria"]}, "unpaired_electrons": {"+1": 0, "0": 1}}, "ground_state": {"method": "r²SCAN", "program": "our DFT code", "energy_above_hull_meV_per_atom": 276, "magnetic_order": "none"}, "notes_on_the_results": {"notes": ["Charges from +1 to −1 were calculated, in a supercell of 72 atoms whose images lie 9.8 Å apart. There, at one mean-value k-point, away from Γ, VASP relaxed 49 defect structures with PBEsol, and then, with r²SCAN, the best at each charge that the defect held. A relaxation stops, often at its first step in the second functional, once it is predicted to gain under 4 meV more in the first or 8 meV in the second, and that gain is counted. One that runs out of steps may have up to 50 meV left. The size correction (after Kumagai and Oba) uses a static permittivity of 9.6 to 11.5 by axis. Each of three sites of N had its own search through the charges. The numbers here are for the site N3, on which the defect costs least in r²SCAN, to within 0.05 eV, at a charge of 0. Of the four sites that N has, only three were calculated.", "Aligned by the mean electrostatic potential, HSE06's valence-band top lies 0.68 eV below r²SCAN's, and its conduction-band bottom 0.03 eV above r²SCAN's, whose gap is 3.00 eV with the supercell's settings. Unless it is said below, a deep level stays put while those edges move, so its depth changes by that edge's shift.", "The formation energies and levels are from single points in our DFT code with r²SCAN, at the same k-point, on the structures that VASP relaxed: the perfect cell's and the defect's at charges of +1, 0 and −1, and also as the trapped electron distorts it. The elements' energies are our DFT code's too, as the chemical potentials are. The structures, the spins, the orbitals that decide which states count, the changes in the larger supercell and the relaxation that follows a capture are VASP's. So are r²SCAN's own gap and band edges above. Any other structure's energy is VASP's, plus the two codes' difference at the nearest of those charges.", "With r²SCAN, VASP also relaxed the states that are stable or nearly so in a larger supercell, of 144 atoms whose images lie 12.4 Å apart, and corrected them likewise. That changed their energies by −0.01 eV at +1, −0.02 eV at 0 with the electron trapped and −0.12 eV at −1. The results include those changes, while the structures, the relaxation that follows a capture and any other state's energy are the first cell's. Counting from the valence-band top, the first cell alone gave (+1/0) at 3.39 eV. Not all of that is settled.", "It isn't known whether the defect can turn negative.", "At a charge of +1, it has 2 Al at 1.88 Å and 2 Y at 2.16 Å, where N had 2 Al at 1.85 Å and 2 Y at 2.12 Å. At a charge of 0 the defect has the localised electron. 26% of its orbital is on one Y, with 26% on another Y, 9% on one N and 6% on one O nearby. The first Y's 4 bonds to N, of 2.10 to 3.13 Å, lengthen by between 0.01 and 0.11 Å, and its bond to O, of 2.16 Å, lengthens by 0.04 Å.", "At a charge of −1 it or the atoms near it can rearrange, but the best such structure that was found misses being stable by 0.09 eV where it comes nearest: it has 2 Al at 1.73 to 1.89 Å and 2 Y at 2.12 Å, where N had 2 Al at 1.85 Å and 2 Y at 2.12 Å, and lies 1.5 Å off the site.", "These energies put the crystal 276 meV per atom above its competing phases of other formulas, so it is taken as level with them, which narrows the chemical potentials' range or fixes them.", "The following capture's numbers are only for information, and aren't settled, since the energy of one of its two charges isn't. At a charge of 0 the defect can capture a hole from the valence-band top, which frees 3.37 eV. The atoms then move, by 2.5 amu^½ Å in mass-weighted distance, and give 1.11 eV to phonons, so the emission peaks at 2.27 eV. Of that relaxation, 0.20 eV is the correction for the cell's size, mostly for the ions' polarisation beyond it. The motion and its forces are only those within the cell. By the forces that set off that motion, the phonons' mean energy is 63 meV, and so the Huang–Rhys factor is 17. That makes the band 0.62 eV wide at half its height in the cold, and 0.68 eV at 300 K. The two states' parabolas cross 1.2 eV up, which is the classical barrier to capture without light. Any error in HSE06's gap passes into these energies.", "The levels on the other sites are only for information, and are from r²SCAN's energies in the first supercell, counted from HSE06's valence-band top. On N1 it costs 0.60 eV more in mid-gap, and has (+1/−1) unsettled at 3.64 eV. On N2 it costs 0.90 eV more in mid-gap, and has (+1/−1) unsettled at 3.44 eV. So a lower state on another site may have been missed.", "At a charge of 0 the electron is loosely trapped. In our tests such ones came out up to 1.1 eV deeper than in HSE06, so that charge's energy and levels aren't settled.", "These numbers aren't settled, and are only for information. With the Fermi level at the valence-band top, the formation energy came out at 0.85 eV at a charge of 0. A localised carrier's energy is from an orbital of the distorted cell without it, and moves with its band edge from r²SCAN to HSE06. Counted from the valence-band top, the runs put the level (+1/0) at 3.37 eV.", "N₂ and O₂ are taken as no richer than at 1000 K and 1 bar, and all else is at 0 K. With the Fermi level less than 2.52 eV above the valence-band top its energy is below zero, so it would form until it had pushed the Fermi level back. No growth is in equilibrium with so unstable a crystal. Its own atoms' chemical potentials are on average 0.28 eV higher than those that are used, and one element's may be several times that, which would shift the formation energies, but not the levels."]}, "run_times": {"this_property": ["Our DFT code, r²SCAN single point, 6 runs: from 4 s (8 atoms, 96 k-points) to 27 s (72 atoms, 1 k-point, spin-polarised) on 4 vCPUs, summing to 90 s.", "Our DFT code, HSE06 single point with band energies (8 atoms, 108 k-points, bands at 3 k-points): 39 s on 16 vCPUs (AMD EPYC).", "Our DFT code, r²SCAN single point with band energies, 2 runs (8 atoms, 225 k-points): 8 s (bands at 4 k-points) and 8 s (bands at 19 k-points) on 4 vCPUs.", "Our DFT code, r²SCAN DFPT Γ-point phonons, permittivity and Born charges with their ground state (8 atoms, 96 k-points, further k-points of its own for the field's response): 10 s on 16 vCPUs (AMD EPYC).", "pydefect, finite-size charge corrections, 66 runs: 2 to 4 s each on 4 vCPUs, summing to 2.5 min.", "Its runs, timed or not, include those on the perfect crystal, and any on an element, but not those behind its hull of competing phases."]}}